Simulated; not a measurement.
{"formula": "CsKGeF6", "space_group": "P312", "property": "band gap", "method": {"name": "HSE06, without phonons or spin–orbit coupling, but for the values that name the coupling", "program": "dft"}, "structure": {"cell": {"a": 6.188, "c": 5.733}, "sites": [["Cs", "1a", 0, 0, 0], ["K", "1d", "1/3", "2/3", 0.5], ["Ge", "1f", "2/3", "1/3", 0.5], ["F", "6l", 0.4284, 0.0928, 0.6808]], "relaxed_in": "r²SCAN", "starting_structure": "a calculated one from the Alexandria database"}, "values": {"band_gap_eV": 8.19, "gap_type": "direct", "valence_top_at": "Γ", "conduction_bottom_at": "Γ", "least_direct_gap_eV": 8.19, "band_gap_with_spin_orbit_eV": 8.19}, "ground_state": {"method": "r²SCAN", "program": "dft", "energy_above_hull_meV_per_atom": 52, "band_gap_eV": 6.89, "magnetic_order": "none"}, "notes_on_the_results": {"notes": ["Spin–orbit coupling doesn't change the gap in r²SCAN on this structure, and so is taken not to change HSE06's."], "on_the_method": {"known_error": "In our tests on 19 halides to which it gave over 6 eV, HSE06 was 2 eV narrower than the measured gap on average."}}, "run_times": {"this_property": ["HSE06 single point with band energies (9 atoms, 36 k-points, bands at 2 k-points): 10 s on 16 vCPUs (AMD EPYC).", "r²SCAN+SOC single point with band energies (9 atoms, 4×4×4 k-mesh, with a search for the band edges over many further k-points): 24 s on 16 vCPUs (Intel Xeon).", "Together these used 9.1 vCPU-minutes.", "Of these, the runs added for a study of the band edges with spin–orbit coupling (methods run: r²SCAN+SOC) used 6.4 vCPU-minutes.", "A calculation may also rest on runs that weren't added for it."]}}